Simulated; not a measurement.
{"formula": "La6Mg2Ag", "space_group": "C2/m", "property": "magnetic ground state among collinear orders", "method": {"name": "r²SCAN", "program": "dft", "known_error": "On metals with no moment on V to Ni or in an f shell in our tests, it told rightly whether a magnet has a net moment or is an antiferromagnet in 4 of 7, gave moments to 7 of 18 that have no magnetic order, and made weak magnets' moments several times too large. Its competing phases and elements may have used any of our builds. Put on one zero, their energies agreed within 0.13 meV per atom in nine of ten, but about one magnetic run in fifty ended in another state."}, "notes": ["The moments are spins alone, and a site's is that within a sphere whose radius is about 0.4 of its atom's shortest bond.", "A label such as La1 counts that element's sites, in the structure's order."], "caution": "Some of these results are doubtful; see the notes after them.", "values": {"magnetic_order": "antiferromagnetic", "kind_of_order_is_decided_in_this_method": false, "net_moment_μB_per_formula_unit": 0.0, "site_moments_μB": {"La1": [0.16, -0.16], "La2": [0.09, -0.09]}, "list_of_orders": [{"order": "the ground state's order (spins opposed in all of the La1–La1 pairs at 3.65 Å)", "energy_meV_per_magnetic_atom": -4.5}, {"order": "parallel spins (no moment on La)", "energy_meV_per_magnetic_atom": 0}, {"order": "no moments", "energy_meV_per_magnetic_atom": 3.1}]}, "structure": {"cell": {"a": 17.121, "b": 3.735, "c": 11.707, "beta": 128.42}, "sites": [["La", "4i", 0.0475, 0, 0.6894], ["La", "4i", 0.2984, 0, 0.399], ["La", "4i", 0.3239, 0, 0.9649], ["Mg", "4i", 0.4188, 0, 0.7749], ["Ag", "2a", 0, 0, 0]], "relaxed_in": "r²SCAN", "starting_structure": "a calculated one from the Alexandria database"}, "ground_state": {"method": "r²SCAN", "program": "dft", "energy_above_hull_meV_per_atom": 74}, "notes_on_the_results": {"notes": ["By their coarse meshes of k-points, the list's energies can be several meV off.", "The magnetic order is undecided, since the lowest states are too close to rank with confidence. One of them has a net moment of 0.4 μB per formula unit, and the values are for another. Spins are opposed in all of the La1–La1 pairs at 3.65 Å and in none at 3.73 Å. The spins form (100) layers 1.3 to 2.1 Å apart, two up and two down. DFT often gives a metal weak moments that the real one lacks, so this one's may not be real.", "This is the lowest state found from nine collinear starts. The list's distances and energies, per magnetic atom, are from rougher runs with fewer k-points, on the structure relaxed from parallel spins. With the full k-points, and relaxed only where that promised a gain, this state lies 3.8 meV per magnetic atom below parallel spins. Relaxing this order promised next to no gain, so its structure is the one to which the parallel start relaxed. The atoms that count as magnetic here are 2/3 of the La."]}}